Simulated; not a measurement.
{"formula": "Tl2Hg2NiCl8", "space_group": "C2/m", "property": "magnetic ground state among collinear orders", "method": {"name": "r²SCAN+U+rVV10 (U = 2.4 eV on Ni)", "program": "dft", "known_error": "On oxides and halides with a U in our tests, it told rightly whether a magnet has a net moment or is an antiferromagnet in 158 of 184, missed measured ordered moments by 0.3 μB on average, and gave an order to 10 of 11 that really have none. Its competing phases and elements may have used any of our builds. Put on one zero, their energies agreed within 0.13 meV per atom in nine of ten, but about one magnetic run in fifty ended in another state."}, "notes": ["The moments are spins alone, and a site's is that within a sphere whose radius is about 0.4 of its atom's shortest bond.", "A label such as Cl3 counts that element's sites, in the structure's order.", "The values with spin–orbit coupling rest on a further run, with no atom moved and the spins started along c. All the others leave it out.", "In our tests on five chlorides and bromides, the gap in r²SCAN with a U was up to 1.5 eV too narrow."], "caution": "Some of these results are doubtful; see the notes after them.", "structure": {"cell": {"a": 11.332, "b": 6.835, "c": 9.011, "beta": 106.37}, "sites": [["Tl", "4i", 0.4022, 0, 0.1668], ["Hg", "4i", 0.1407, 0, 0.3923], ["Ni", "2a", 0, 0, 0], ["Cl", "4i", 0.0733, 0, 0.7264], ["Cl", "4i", 0.35, 0, 0.5189], ["Cl", "8j", 0.1421, 0.2391, 0.1223]], "relaxed_in": "r²SCAN+U+rVV10 (U = 2.4 eV on Ni)", "starting_structure": "a calculated one, made by putting other elements into a structure from the Materials Project or the Crystallography Open Database and relaxing it with the learned potential PET-OMat"}, "values": {"magnetic_order": "antiferromagnetic", "kind_of_order_is_decided_in_this_method": true, "net_moment_μB_per_formula_unit": 0.0, "site_moments_μB": {"Ni": [1.68, -1.68], "Cl3": [0.04, -0.04]}, "with_spin_orbit": {"sizes_of_spin_moments_μB": {"Ni": 1.68}}, "without_it_on_the_same_k_points": {"sizes_of_spin_moments_μB": {"Ni": 1.68}}, "list_of_orders": [{"order": "the ground state's order (spins opposed in half of the Ni–Ni pairs at 6.62 Å and none at 9.01 Å)", "energy_meV_per_magnetic_atom": -1.9}, {"order": "spins opposed in half of the Ni–Ni pairs at 6.62 Å and all at 9.01 Å", "energy_meV_per_magnetic_atom": -1.8}, {"order": "spins opposed in all of the Ni–Ni pairs at 6.62 Å and none at 9.01 Å", "energy_meV_per_magnetic_atom": 0.0}, {"order": "parallel spins", "energy_meV_per_magnetic_atom": 0}]}, "ground_state": {"method": "r²SCAN+U+rVV10", "program": "dft", "energy_above_hull_meV_per_atom": 39}, "notes_on_the_results": {"notes": ["By their coarse meshes of k-points, the list's energies can be several meV off.", "The crystal's strongest bonds, judged by their lengths, formed layers before its relaxation, and now form a three-dimensional network.", "Spins are opposed in half of the Ni–Ni pairs at 6.62 Å and in all at 6.84 Å. The spins form alternating (110) layers, 5.8 Å apart. With its spins parallel, the net moment is 2.00 μB per formula unit, which counts the spin outside the spheres too.", "This is the lowest state found from 15 collinear starts. The list's distances and energies, per Ni, are from rougher runs with fewer k-points, on one structure close to the final one. With the two compared states relaxed and with the full k-points, this state lies 1.8 meV per Ni below parallel spins. The list leaves out further states."]}}